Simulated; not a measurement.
{"material": "amorphous As₄₄Se₅₆", "family": "selector and phase-change alloys", "design": {"base": "Se", "second": "As", "second_percent": 44, "third": null, "third_percent": 0, "fourth": null, "fourth_percent": 0}, "nominal_atomic_percent": {"As": 44.0, "Se": 56.0}, "method": "One cell of this glass, which learned potentials quenched from the melt and DFT then relaxed. One cell's values scatter about the glass's. The melts were cooled under a load, which was chosen to bring six trial glasses near their measured densities. So fast a quench leaves more disorder than a real glass has, and the composition may really crystallise or unmix. VASP then calculated the cells in r²SCAN+rVV10 at one k-point, without spin. A cell counts as relaxed if no force is over 0.15 eV/Å. A learned potential proposes how the ions follow a strain or a field, and directions in which it slides are pinned. That can leave one cell's modulus a fifth too high. The moduli are Voigt's averages, an upper bound. Neighbours are counted within 0.4 Å of the sum of their covalent radii but not across four-membered rings, and their means are over the atoms. The mean bond length averages each kind of bond's median. The formation energy is from the elements' crystals and molecules, whose runs had their own cutoff and k-meshes, with no correction. The electrons' responses are plain r²SCAN's. The spectrum is of independent electrons on a finer mesh, with the empty bands raised by HSE06's shift. Tauc's line is fitted where α is 100,000 to 400,000 per cm. The index is at 1550 nm, from that spectrum alone. The index leaves out the defects' absorption, below the Tauc gap or under 0.25 eV in r²SCAN. A nearly gapless cell's index can be a fifth from the others'.", "check_against_measurements": {"summary": "Against measurements on chalcogenide films and glasses, this method's mean error, and its root-mean-square error in a change, were: density 3% low and 4% (32 cases, and 1 with no value); Young's modulus 14% low and 20% (32 cases); index 7% high and 11% (18 cases); dielectric constant κ 4% high and 24% (8 cases, and 2 with no value); Tauc gap 22% low and 29% (27 cases). Over amorphous materials of all sorts, they were 1% high and 2% for 50 bond lengths, and 1% high and 13% for 53 coordination numbers. Between like materials the Tauc gap did no better than predicting no change. There were too few cases to judge dielectric constant κ. No formation energy or thermal conductivity was compared.", "properties": {"density": {"bar": "met", "least_change_taken_as_resolved": "10%"}, "Young's modulus": {"bar": "missed, with an error in a change of 20%, against a bar of 13% and 44% for predicting no change", "least_change_taken_as_resolved": "22%"}, "refractive index": {"bar": "missed, with an error in a change of 11%, against a bar of 3.5% and 22% for predicting no change", "least_change_taken_as_resolved": "13%"}, "mean bond length": {"bar": "missed, with an error in a change of 2.7% among films, against a bar of 2% and 22% for predicting no change", "least_change_taken_as_resolved": "4%"}, "mean coordination number": {"bar": "missed, with an error in a change of 13% (15% among films), against a bar of 10% and 69% for predicting no change", "least_change_taken_as_resolved": "17%"}}, "failed": {"Tauc gap, between like materials": "an error in a change of 29%, against a bar of 9% and 24% for predicting no change"}}, "atoms_in_the_cell": {"As": 44, "Se": 56}, "density_g_per_cm3": 4.47, "youngs_modulus_gpa": 15.222, "mean_coordination": 2.44, "mean_bond_length_angstrom": 2.431, "formation_energy_ev_per_atom": -0.038, "static_dielectric_constant": 10.781, "refractive_index": 2.891, "tauc_gap_ev": 1.488, "bulk_modulus_gpa": 13.991, "shear_modulus_gpa": 5.772, "electronic_dielectric_constant": 7.904, "hse06_gap_between_levels_at_gamma_ev": 1.633, "failures": [], "structure_from_the_learned_potential": {"cubic_cell_side_angstrom": 14.265, "positions_angstrom": {"As": [[7.653, 14.175, 12.725], [9.296, 9.848, 0.488], [14.203, 10.388, 0.199], [6.119, 3.821, 2.837], [7.042, 10.794, 11.679], [5.348, 0.544, 2.91], [12.235, 11.409, 1.385], [1.571, 4.893, 6.668], [12.073, 2.475, 1.374], [3.696, 6.935, 12.122], [13.096, 0.38, 8.82], [11.096, 10.572, 10.028], [9.843, 5.651, 9.911], [9.34, 3.52, 12.672], [2.354, 4.931, 4.346], [2.922, 8.442, 6.058], [12.91, 11.01, 5.186], [1.262, 8.993, 11.322], [7.873, 6.38, 0.99], [5.041, 8.936, 9.538], [6.464, 13.162, 9.304], [9.402, 5.153, 6.261], [6.065, 12.555, 2.029], [7.212, 3.132, 13.857], [11.208, 8.035, 5.58], [8.457, 1.925, 5.166], [11.433, 8.073, 12.479], [1.264, 13.369, 6.764], [12.44, 5.845, 12.9], [13.975, 11.334, 9.051], [4.354, 1.317, 10.949], [0.913, 3.307, 12.297], [0.549, 4.376, 0.321], [5.934, 10.217, 6.227], [8.04, 8.856, 3.781], [3.815, 2.537, 0.066], [5.207, 0.575, 6.514], [13.345, 12.541, 3.251], [13.486, 3.345, 4.249], [4.19, 13.537, 4.696], [2.472, 3.772, 9.592], [12.077, 3.365, 10.506], [10.649, 0.415, 1.671], [2.328, 12.302, 1.57]], "Se": [[5.112, 7.887, 7.294], [6.281, 5.332, 13.746], [8.8, 12.454, 11.45], [13.335, 5.408, 10.697], [2.081, 0.448, 4.931], [1.175, 12.315, 13.71], [3.184, 9.225, 12.757], [5.222, 12.334, 11.212], [13.129, 8.798, 4.264], [1.15, 7.215, 7.07], [7.301, 9.906, 9.434], [0.958, 11.113, 5.894], [11.307, 3.742, 3.29], [11.774, 5.787, 6.419], [12.047, 13.441, 0.134], [8.209, 3.111, 1.805], [2.565, 1.367, 9.305], [13.2, 1.969, 12.138], [0.217, 6.666, 13.855], [7.942, 12.999, 0.586], [4.412, 11.957, 0.402], [1.968, 1.406, 13.301], [12.769, 9.233, 8.836], [4.515, 12.979, 7.907], [5.118, 9.961, 4.115], [1.893, 10.778, 9.814], [8.307, 9.756, 5.985], [1.391, 10.062, 2.086], [3.259, 1.125, 1.937], [12.813, 11.814, 11.164], [8.463, 6.452, 8.12], [10.966, 8.072, 0.596], [2.893, 4.68, 0.696], [11.332, 13.79, 3.774], [9.792, 1.144, 12.718], [6.411, 1.286, 9.669], [10.688, 14.248, 8.932], [3.719, 4.516, 7.63], [6.459, 6.214, 2.954], [0.166, 5.436, 3.473], [9.859, 7.182, 3.81], [14.093, 1.781, 2.476], [10.665, 12.073, 8.108], [3.426, 7.071, 4.173], [9.287, 10.639, 2.77], [7.176, 8.609, 0.45], [8.259, 3.958, 10.58], [13.191, 2.767, 8.467], [2.315, 7.125, 10.148], [9.295, 7.221, 11.709], [6.542, 3.412, 5.19], [5.8, 7.159, 10.927], [7.475, 14.121, 6.045], [4.41, 3.744, 11.061], [9.548, 2.855, 7.118], [13.363, 0.067, 6.439]]}}, "structure_relaxed_by_dft": {"cubic_cell_side_angstrom": 14.207, "positions_angstrom": {"As": [[7.609, 14.018, 12.698], [9.413, 9.818, 0.578], [14.08, 10.243, 0.266], [6.058, 3.729, 2.739], [6.969, 10.639, 11.664], [5.281, 0.501, 2.942], [12.145, 11.347, 1.46], [1.673, 4.756, 6.694], [11.976, 2.45, 1.304], [3.494, 6.863, 11.933], [12.935, 0.527, 8.753], [11.232, 10.588, 10.197], [9.882, 5.673, 9.779], [9.317, 3.427, 12.565], [2.292, 4.683, 4.296], [2.687, 8.314, 5.773], [12.747, 10.989, 5.244], [1.406, 9.456, 11.517], [7.941, 6.296, 0.918], [4.877, 8.894, 9.411], [6.503, 12.998, 9.273], [9.326, 5.048, 6.179], [6.095, 12.404, 2.161], [7.095, 3.125, 13.609], [11.093, 8.008, 5.625], [8.425, 1.8, 5.07], [11.468, 8.093, 12.537], [1.165, 13.416, 6.763], [12.487, 5.883, 12.93], [14.055, 11.567, 9.149], [4.469, 1.274, 10.709], [1.066, 3.336, 12.182], [0.638, 4.276, 0.329], [5.605, 10.348, 5.993], [7.882, 8.894, 3.774], [3.874, 2.393, 0.111], [5.217, 0.64, 6.557], [13.204, 12.539, 3.332], [13.196, 3.423, 4.273], [4.134, 13.51, 4.795], [2.787, 4.029, 9.564], [12.039, 3.395, 10.617], [10.527, 0.386, 1.601], [2.404, 11.932, 1.744]], "Se": [[4.984, 8.093, 7.044], [6.356, 5.398, 13.527], [8.764, 12.292, 11.424], [13.365, 5.404, 10.725], [2.019, 0.476, 4.893], [1.266, 12.119, 13.818], [3.442, 9.146, 12.779], [5.258, 12.301, 11.256], [12.945, 8.802, 4.254], [1.011, 7.053, 6.878], [7.157, 9.786, 9.373], [0.858, 11.104, 5.991], [11.119, 3.838, 3.138], [11.698, 5.698, 6.306], [12.08, 13.383, 0.179], [8.073, 2.965, 1.625], [2.692, 1.657, 9.098], [13.321, 1.927, 12.04], [0.325, 6.621, 13.941], [7.908, 12.795, 0.591], [4.492, 11.735, 0.538], [2.088, 1.363, 13.12], [13.004, 9.36, 9.026], [4.431, 13.071, 8.027], [4.836, 9.83, 3.878], [2.053, 11.186, 9.922], [8.015, 9.915, 5.936], [1.391, 9.703, 2.071], [3.2, 0.894, 1.876], [12.813, 12.044, 11.254], [8.402, 6.391, 8.02], [10.967, 7.949, 0.702], [2.987, 4.577, 0.704], [11.121, 13.728, 3.761], [9.785, 1.065, 12.623], [6.642, 1.196, 9.623], [10.54, 14.182, 8.898], [3.899, 4.772, 7.499], [6.431, 6.134, 2.807], [0.169, 5.411, 3.461], [9.629, 7.167, 3.926], [13.873, 1.766, 2.598], [10.697, 11.984, 8.194], [3.425, 6.791, 4.09], [9.305, 10.596, 2.862], [7.283, 8.57, 0.453], [8.344, 3.922, 10.422], [12.883, 2.902, 8.413], [1.94, 7.479, 10.194], [9.37, 7.146, 11.675], [6.577, 3.362, 5.085], [5.499, 6.884, 10.529], [7.401, 13.949, 5.943], [4.676, 3.673, 11.047], [9.473, 2.744, 7.038], [13.218, 0.179, 6.382]]}}, "run_times": ["melt and quench on a learned NEP in LAMMPS, and an anneal on PET-MAD-S 1.6, 6 runs (100 atoms): 860 to 1,856 s each on 4 vCPUs (AMD EPYC).", "r²SCAN+rVV10 relaxation in VASP, 6 runs (100 atoms): 531 to 1,775 s each on 16 vCPUs (AMD EPYC, Intel Xeon).", "r²SCAN response to a field in VASP, with no result: 99 s on 16 vCPUs (AMD EPYC).", "r²SCAN+rVV10 elastic constants in VASP, 6 runs (100 atoms): 519 to 1,074 s each on 16 vCPUs (AMD EPYC, Intel Xeon).", "HSE06 levels in VASP, 4 runs (100 atoms): 173 to 224 s each on 16 vCPUs (AMD EPYC, Intel Xeon).", "r²SCAN optical spectrum in VASP, 4 runs (100 atoms): 386 to 587 s each on 16 vCPUs (AMD EPYC, Intel Xeon).", "r²SCAN response to a field in VASP, 3 runs (100 atoms): 964 to 2,015 s each on 16 vCPUs (AMD EPYC, Intel Xeon).", "r²SCAN+rVV10 force constants in VASP, 3 runs (100 atoms): 445 to 616 s each on 16 vCPUs (AMD EPYC)."]}